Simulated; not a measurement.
{"formula": "KTl2NpF8", "space_group": "I-4m2", "property": "band gap", "method": {"name": "HSE06, without phonons or spin–orbit coupling", "program": "dft", "known_error": "We have no test on such magnets, and in our tests on four magnetic dioxides of actinides HSE06 missed the measured gap by 0.3 eV on average."}, "notes": ["The least direct gap is taken within one spin.", "HSE06's band edges were sought on its k-mesh, at points where the ground state's bands lie at or near their edges, and where its own levels pointed to a narrower gap. So a place that symmetry doesn't fix is usually taken from those bands, and is only rough.", "Spin–orbit coupling, which is left out, splits a partly filled f shell, and may change this gap markedly.", "Coordinates of k are in the reciprocal axes of the conventional cell.", "The remaining notes are on the crystal's structure and ground state.", "A partly filled 5f shell has several states in r²SCAN, and a calculation can end in one that is up to 0.1 eV per atom above the lowest, with another gap and another ranking of the magnetic orders.", "The ground state's moments on neptunium are the spins alone, without the orbital moments that spin–orbit coupling brings. The real moments on neptunium, and their order, may be quite different, or they may vanish.", "r²SCAN puts the filled 5f levels of neptunium too high and the empty ones too low, so the real gap may be much wider than r²SCAN's, as it was by 1.5 to 2 eV in our tests of three dioxides.", "r²SCAN can choose the wrong magnetic order, or give one to a crystal that really has none."], "caution": "The crystal's structure or ground state is in some doubt; see the notes after the results.", "values": {"band_gap_eV": 2.0, "gap_type": "indirect", "valence_top_at": "near k = (0.5, 0.25, 0.5)", "conduction_bottom_at": "zone-boundary point k = (0, 0, 1)", "least_direct_gap_eV": 2.05, "least_direct_gap_at": "near k = (0.5, 0.25, 0.5)", "band_gap_with_spin_orbit_eV": null}, "structure": {"cell": {"a": 6.09, "c": 11.82}, "sites": [["K", "2a", 0, 0, 0], ["Tl", "2b", 0, 0, 0.5], ["Tl", "2c", 0, 0.5, 0.25], ["Np", "2d", 0, 0.5, 0.75], ["F", "16j", 0.2057, 0.2903, 0.8577]], "relaxed_in": "r²SCAN", "starting_structure": "a calculated one from the Alexandria database"}, "ground_state": {"method": "r²SCAN", "program": "dft", "energy_above_hull_meV_per_atom": 51, "band_gap_eV": 0.55, "band_gap_with_spin_orbit_eV": 0.57, "magnetic_order": "ferromagnetic", "kind_of_order_is_decided_in_this_method": false}, "notes_on_the_results": {"notes": ["Both edges belong to the majority spin.", "HSE06 with spin–orbit coupling isn't set up here for magnets. The change that the coupling makes in r²SCAN would leave a gap of 2.02 eV, but what it does to this partly filled shell there needn't hold in HSE06.", "The remaining notes are on the crystal's structure and ground state.", "The magnetic order is undecided, since the lowest states are too close to rank with confidence.", "A distortion to a lower symmetry strains the crystal by up to 0.2%, which is averaged out in the structure that is given."]}, "run_times": {"this_property": ["HSE06 single point with band energies, 3 runs (12 atoms, 32 k-points, spin-polarised): from 2.8 min (bands at 5 k-points) to 4.2 min (bands at 1 k-point) on 16 vCPUs (Intel Xeon), summing to 10 min.", "PBEsol+U single point, 2 runs (12 atoms, 16 k-points, spin-polarised): 17 to 19 s each on 4 vCPUs (Intel Xeon).", "PBEsol+U search for the lowest filling of the orbitals (12 atoms, 16 k-points, spin-polarised, light settings): 34 s on 4 vCPUs (Intel Xeon).", "Together these used 2.8 vCPU-hours."]}}